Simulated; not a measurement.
{"formula": "Sr2MnGaO5", "space_group": "Fmmm", "property": "magnetic ground state among collinear orders", "method": {"name": "r²SCAN+U (U = 1.7 eV on Mn)", "program": "dft", "known_error": "On oxides and halides with a U in our tests, it told rightly whether a magnet has a net moment or is an antiferromagnet in 158 of 184, missed measured ordered moments by 0.3 μB on average, and gave an order to 10 of 11 that really have none. Its competing phases and elements may have used any of our builds. Put on one zero, their energies agreed within 0.13 meV per atom in nine of ten, but about one magnetic run in fifty ended in another state."}, "notes": ["The moments are spins alone, and a site's is that within a sphere whose radius is about 0.4 of its atom's shortest bond.", "The crystal lies 21 meV per atom above another structure of this formula, a measured one (COD 1525541) in space group Ima2.", "In our tests on oxides, the gap in r²SCAN with a U missed measured ones by 0.5 eV on average, and was about as often too wide as too narrow."], "caution": "Some of these results are doubtful; see the notes after them.", "values": {"magnetic_order": "antiferromagnetic", "kind_of_order_is_decided_in_this_method": true, "net_moment_μB_per_formula_unit": 0.0, "site_moments_μB": {"Mn": [3.24, -3.24]}, "list_of_orders": [{"order": "the ground state's order (spins opposed in all of the Mn–Mn pairs at 3.83 Å, all at 3.89 Å and all at 8.14 Å)", "energy_meV_per_magnetic_atom": -32}, {"order": "spins opposed in all of the Mn–Mn pairs at 3.83 Å, all at 3.89 Å and none at 8.14 Å", "energy_meV_per_magnetic_atom": -29}, {"order": "spins opposed in all of the Mn–Mn pairs at 3.83 Å, none at 3.89 Å and all at 8.14 Å", "energy_meV_per_magnetic_atom": -25}, {"order": "spins opposed in all of the Mn–Mn pairs at 3.83 Å, none at 3.89 Å and none at 8.14 Å", "energy_meV_per_magnetic_atom": -22}, {"order": "parallel spins", "energy_meV_per_magnetic_atom": 0}]}, "structure": {"cell": {"a": 7.605, "b": 7.694, "c": 16.49}, "sites": [["Sr", "16m", 0, 0.2384, 0.1385], ["Mn", "8d", 0.25, 0, 0.25], ["Ga", "8g", 0.3174, 0, 0], ["O", "8f", 0.25, 0.25, 0.25], ["O", "8h", 0, 0.3276, 0], ["O", "8i", 0, 0, 0.2547], ["O", "16n", 0.2301, 0, 0.1037]], "relaxed_in": "r²SCAN+U (U = 1.7 eV on Mn)", "starting_structure": "a calculated one from the Materials Project"}, "ground_state": {"method": "r²SCAN+U", "program": "dft", "energy_above_hull_meV_per_atom": 21}, "notes_on_the_results": {"notes": ["By their coarse meshes of k-points, the list's energies can be several meV off.", "The crystal's relaxation began in space group C2/m with 18 atoms in the primitive cell, and ended within 0.03 Å of the higher symmetry of space group Fmmm.", "Spins are opposed in all of the Mn–Mn pairs at 3.80 Å and in all at 3.85 Å. The spins form alternating (111) layers, 2.6 Å apart. The pairs that O bridges at over 140° are Mn–O–Mn at 3.80 Å (175°) and 3.85 Å (180°), all opposed.", "This is the lowest state found from nine collinear starts. The list's distances and energies, per Mn, are from rougher runs with fewer k-points, on the structure relaxed from parallel spins. With the two compared states relaxed and with the full k-points, this state lies 45 meV per Mn below parallel spins. The list leaves out further states, from −13.7 up. In the list, the state at 0 is a metal.", "The electrons with a U may settle in several states, and this is the lowest that a search found in this cell."]}}